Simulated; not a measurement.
{"series": "SiH3SiH2* → SiH3* + SiH2* on δ-Ni₂Si(100)", "what_changes": "the layer that covers the face", "about": "These values are gathered from the members' own records, and the series may have further members that aren't given here. A pair of members is compared in the methods that have both. The methods disagree on it if two put it in opposite orders, each by more than any stated margin, and it's otherwise too close to tell if one is within that margin. Signs are counted likewise. A percentage is null where the mean size is within the margin. Agreement between methods doesn't show that they're right.", "quantities": [{"quantity": "the top above the reactants, in eV", "methods_and_checks": ["Plane-wave PAW DFT. rev-vdW-DF2 made the structures and vibrations, from starts that learned potentials proposed, and r²SCAN+rVV10, optB88-vdW and RPBE are single points on those structures. optB88-vdW is close kin to rev-vdW-DF2, so their agreement shows little. RPBE has no dispersion, so it binds large fragments too weakly, to the slab and to each other. A star marks what is adsorbed. Energies are electronic, with no zero-point energy unless they say so. PET-MAD ran with D3 dispersion. A covered cell keeps its whole layer, and no barrier to getting through that is counted. Against 15 barriers of small molecules on Ru, Rh, Ir and NiAl, derived from measurements (three are those of functionals that match molecular beams, one of them RPBE), the mean absolute error was 0.41 eV (46% of the mean size) in rev-vdW-DF2, 0.50 (55%) in r²SCAN+rVV10, 0.35 (39%) in optB88-vdW and 0.16 (18%) in RPBE. On average rev-vdW-DF2 put the 7 from the gas 0.56 eV (77%) too low, the 5 splittings on the surface 0.29 eV (31%) too low and the 3 recombinations 0.28 eV (22%) too high. In rev-vdW-DF2, 29 differences between them of over 0.2 eV (0.87 on average) were 58% off, and 86% had the right sign. So rev-vdW-DF2 missed our pass mark (0.2 eV and 25%, with differences under 50% off and 85% right in sign). RPBE met it. Trends between faces are barely tested. No measured case had a halogen, a precursor or a large ligand, or was on Mo or a silicide. That check is of clean faces. Among spectators only two values were checked, water's binding among O on Ru and CO's barrier to burning among O on Rh (with 0.44 of a layer, against the measured 0.5), and the mean absolute error was 0.18 eV (20% of the mean size) in rev-vdW-DF2, 0.33 (37%) in r²SCAN+rVV10, 0.18 (21%) in optB88-vdW and 0.27 (30%) in RPBE. These are too few for a pass."], "members": [{"member": "none", "note": "The Si–Si distance is already 2.94 Å in the minimum before this saddle, which is past what counts as a bond. ", "rev-vdW-DF2": 0.37, "r²SCAN+rVV10": 0.41, "optB88-vdW": 0.39, "RPBE": 0.42}, {"member": "Si*, 14 in the cell, or 13.4 a nm²", "note": "Its own record lists doubts.", "rev-vdW-DF2": 1.44, "r²SCAN+rVV10": 1.56, "optB88-vdW": 1.53, "RPBE": 1.49}], "agreement": {"margin": 0.05, "all methods but RPBE": {"on_each_member's_sign": {"agree": 2, "disagree": 0}, "on_each_pair's_order": {"agree": 1, "disagree": 0}}, "all methods": {"on_each_member's_sign": {"agree": 2, "disagree": 0}, "on_each_pair's_order": {"agree": 1, "disagree": 0}}, "r²SCAN+rVV10 against rev-vdW-DF2": {"on_each_member's_sign": {"agree": 2, "disagree": 0}, "on_each_pair's_order": {"agree": 1, "disagree": 0}, "mean_difference": 0.08, "mean_absolute_difference_as_percent_of_the_mean_size": 8.8, "mean_absolute_difference_in_changes_between_members_as_percent_of_their_mean_size": 7.5}, "optB88-vdW against rev-vdW-DF2": {"on_each_member's_sign": {"agree": 2, "disagree": 0}, "on_each_pair's_order": {"agree": 1, "disagree": 0}, "mean_difference": 0.055, "mean_absolute_difference_as_percent_of_the_mean_size": 6.1, "mean_absolute_difference_in_changes_between_members_as_percent_of_their_mean_size": 6.5}, "RPBE against rev-vdW-DF2": {"on_each_member's_sign": {"agree": 2, "disagree": 0}, "on_each_pair's_order": {"agree": 1, "disagree": 0}, "mean_difference": 0.05, "mean_absolute_difference_as_percent_of_the_mean_size": 5.5, "mean_absolute_difference_in_changes_between_members_as_percent_of_their_mean_size": 0.0}}}]}